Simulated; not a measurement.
{"formula": "ZnCO3", "space_group": "R-3c", "property": "the elastic constants, and the bulk, shear and Young's moduli", "method": {"name": "small strains, starting from the crystal as relaxed in BEEF-vdW", "program": "VASP 6.6.1", "run_in": "BEEF-vdW", "as_run": ["VASP strained the relaxed crystal, in BEEF-vdW."], "by_quantity": ["bulk modulus: BEEF-vdW, Hill's mean"], "in_general": "The cell is strained slightly along each independent direction, its atoms are relaxed, and the elastic constants are read from the stresses, in the ground state's own method and magnetic order. The moduli are Hill's means for a dense polycrystal at 0 K. They say how a perfect crystal gives at first, and nothing of when it yields or breaks. Our DFT code, VASP or ABINIT gives the forces and stresses, and our own scripts fit the constants to them. Outside our DFT code they also relax the atoms, and they correct VASP's stress for its cutoff."}, "notes": ["VASP strained the relaxed crystal, in BEEF-vdW."], "values": {"bulk_modulus_in_GPa": 105, "shear_modulus_in_GPa": 46, "Young's_modulus_in_GPa": 120}, "structure": {"cell": {"a": 4.728, "c": 15.362}, "sites": [["Zn", "6b", 0, 0, 0], ["C", "6a", 0, 0, 0.25], ["O", "18e", 0.2737, 0, 0.25]], "relaxed_in": "BEEF-vdW", "starting_structure": "a measured one from the Crystallography Open Database"}, "notes_on_the_results": {"notes": ["Elastic constants in GPa (atoms relaxed under strains of about 1%, x along a and y in the plane of a and b): C₁₁ = 211, C₁₂ = 96.3, C₁₃ = 59.3, C₃₃ = 134, C₄₄ = 33.0, C₁₄ = 0.3.", "A polycrystal, by Hill's mean: bulk modulus 105 GPa, shear modulus 45.6 GPa, Young's modulus 120 GPa, Poisson's ratio 0.31."]}, "run_times": {"this_calculation": ["The learned potential PET-OMat, finite-difference Hessian to precondition DFT's relaxation, 4 runs (10 atoms): 11 to 13 s each on 4 vCPUs (AMD EPYC), summing to 49 s.", "VASP, BEEF-vdW relaxation in a fixed cell for the elastic constants, 4 runs (10 atoms, 196 k-points): from 2.5 min (3 steps) to 3.5 min (4 steps) on 16 vCPUs, summing to 11 min.", "Together these used 3.1 vCPU-hours."]}}